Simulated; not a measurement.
{"formula": "Sr2LuUO6", "space_group": "Fm-3m", "property": "refractive index and optical absorption", "method": {"name": "r²SCAN+U by independent particles, moved to HSE06's gap, without excitons, local fields, phonons or spin–orbit coupling", "program": "dft", "known_error": "We have no test on magnets, and in our tests on 54 other crystals with direct gaps over 1.2 eV, it missed the refractive index measured below the gap by 3% on average."}, "notes": ["In a magnet one shift for all transitions is crude, and those within an ion's own shell, which colour many such crystals, are missing. With uranium, spin–orbit coupling could lower the edge by anything from almost nothing to about 1.2 eV, and no value from this spectrum is corrected for that. If p, d or f levels of uranium form a band edge, spin–orbit coupling mixes them, which can brighten a weak or forbidden transition, though not one that parity forbids. r²SCAN+U misplaces the f levels of uranium, so the transitions from or to them are unreliable.", "Spin–orbit coupling, which is left out, splits a partly filled f shell, and may change the gap and this spectrum markedly.", "r²SCAN puts lutetium's filled 4f level too high, so it may form the valence top here or mix into it, where a real crystal's doesn't.", "The onsets share the error of HSE06's gap. We have no test on such magnets, and in our tests on four magnetic dioxides of actinides HSE06 missed the measured gap by 0.3 eV on average.", "The remaining notes are on the crystal's structure and ground state.", "The ground state's moments on uranium are the spins alone, without the orbital moments that spin–orbit coupling brings. The real moments on uranium, and their order, may be quite different, or they may vanish.", "In our tests on UO₂, CeO₂ and CeF₃, the gap in r²SCAN+U was about 1 to 3 eV too narrow (against the measured gaps in Chen and Kaltsoyannis, J. Phys. Chem. C 126, 11426, 2022; Lukens et al., Chemical Science, 2023; and Itoh et al., Journal of Luminescence, 2009).", "With spin–orbit coupling a gap in r²SCAN+U is usually too narrow, so it needn't be nearer the real one than the gap without.", "r²SCAN+U can choose the wrong magnetic order, or give one to a crystal that really has none."], "values": {"refractive_index_at_long_wavelengths": 1.98, "electronic_permittivity": 3.91, "refractive_index_at_589_nm": 2.02, "abbe_number": 32, "onset_of_direct_absorption_at_1_per_μm_eV": 5.02, "onset_above_band_gap_eV": 1.28, "onset_of_direct_absorption_at_10_per_μm_eV": 5.36, "direct_absorption_at_589_nm_per_μm": 0, "efficiency_of_an_ideal_solar_cell_0.5_μm_thick_by_direct_absorption_percent": 0.0}, "structure": {"cell": {"a": 8.57}, "sites": [["Sr", "8c", 0.25, 0.25, 0.25], ["Lu", "4a", 0, 0, 0], ["U", "4b", 0.5, 0.5, 0.5], ["O", "24e", 0.2518, 0, 0]], "relaxed_in": "r²SCAN+U (U = 1 eV on uranium)", "starting_structure": "a calculated one from the Alexandria database"}, "ground_state": {"method": "r²SCAN+U", "program": "dft", "energy_above_hull_meV_per_atom": 82, "magnetic_order": "antiferromagnetic"}, "notes_on_the_results": {"notes": ["Every transition is moved up by 0.82 eV, which makes the least direct gap 3.75 eV, as in HSE06. That is also its band gap, to within 0.02 eV.", "The transition across r²SCAN+U's least direct gap is forbidden or nearly so: its Kane energy 2|p|²/m is under 0.01 eV. The first transition at that point whose mean Kane energy is 1 eV or more lies 1.80 eV higher.", "Direct absorption that is under 1 per μm, but can still matter in a thick piece, begins at the least direct gap of 3.75 eV.", "The polarisations' onsets lie close together: their spread, from where one reaches 1 per μm to where all do, is 0.01 eV.", "Up to 11 eV, the mean ε₂, smoothed by 0.1 eV, has peaks of 4.3 at 5.9 eV, 3.0 at 6.6 eV and 7.4 at 8.2 eV."]}, "run_times": {"this_property": ["HSE06 single point with band energies, 2 runs (20 atoms, 25 k-points, bands at 4 k-points, spin-polarised): 2.5 to 4.9 min each on 16 vCPUs.", "PBEsol+U single point, 2 runs (20 atoms, 16 k-points, spin-polarised): 17 to 19 s each on 4 vCPUs (Intel Xeon).", "PBEsol+U search for the lowest filling of the orbitals (20 atoms, 16 k-points, spin-polarised, light settings): 38 s on 4 vCPUs (Intel Xeon).", "r²SCAN+U single point with independent-particle optics, 2 runs (20 atoms, 108 k-points, spin-polarised): 42 s (1 k-point for the optics, 87 empty bands) and 14 min (119 empty bands, k·p interpolation between the k-points) on 16 vCPUs (Intel Xeon).", "Together these used 6.1 vCPU-hours."]}}